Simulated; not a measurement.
{"formula": "Ba3Au5", "space_group": "Cmcm", "property": "Mössbauer parameters", "of": {"nucleus": "197Au"}, "method": {"name": "r²SCAN", "program": "dft", "known_error": "Those of linear gold(I) were 11 to 38% too small, and those of square-planar gold(III) up to 1.9 mm/s off, most of all where the measured one is near zero."}, "notes": ["Spin–orbit coupling is left out, which can move the gradients at and beside Au. In our tests it moved some heavy elements' by next to nothing, and Bi's in Bi₂Se₃ by over half.", "Where the asymmetry is near 1, the signs and Vzz's axis say little.", "The line was fitted to shifts from −1.47 to +2.45 mm/s, so one outside that range may be further off."], "structure": {"cell": {"a": 4.75, "b": 11.856, "c": 17.056}, "sites": [["Ba", "4c", 0, 0.1099, 0.25], ["Ba", "8f", 0, 0.3803, 0.0906], ["Au", "4c", 0, 0.8254, 0.25], ["Au", "8f", 0, 0.0924, 0.0507], ["Au", "8f", 0, 0.3227, 0.6173]], "relaxed_in": "r²SCAN", "starting_structure": "a guess, made by putting other elements into another crystal's structure, and relaxing or resizing it with learned potentials"}, "values": {"sites": {"Au1": {"isomer_shift_mm_per_s": null, "quadrupole_splitting_mm_per_s": 1.98, "Vzz_1e21_V_per_m2": 16.4, "asymmetry": 0.94, "Vzz_axis": "along a"}, "Au2": {"isomer_shift_mm_per_s": null, "quadrupole_splitting_mm_per_s": 2.87, "Vzz_1e21_V_per_m2": 26.9, "asymmetry": 0.19, "Vzz_axis": "at 89° to its shortest bond (to Au)"}, "Au3": {"isomer_shift_mm_per_s": null, "quadrupole_splitting_mm_per_s": 2.71, "Vzz_1e21_V_per_m2": 25.5, "asymmetry": 0.13, "Vzz_axis": "at 89° to its shortest bond (to Au)"}}}, "ground_state": {"method": "r²SCAN", "program": "dft", "energy_above_hull_meV_per_atom": 0, "magnetic_order": "none"}, "notes_on_the_results": {"notes": ["The parameters are for atoms at rest. Velocities are for the γ ray of 77.3 keV. The splitting has the sign of eQVzz, for the ground level's tabulated quadrupole moment Q of +547 mb (Stone, IAEA, INDC(NDS)-0833, 2021). A site's number counts its element's sites in the structure's order.", "At Au1 the isomer shift comes out as +5.80 mm/s.", "At Au2 the isomer shift comes out as +5.67 mm/s.", "At Au3 the isomer shift comes out as +5.75 mm/s.", "By Löwdin's projections in the DFT code, Au1's d orbitals hold 9.75 electrons, and dxy + dx²−y² − (dxz + dyz)/2 − dz² is −0.02, with z along the axis of Vzz; Au2's d orbitals hold 9.74 electrons, and dxy + dx²−y² − (dxz + dyz)/2 − dz² is 0.00, with z along the axis of Vzz; Au3's d orbitals hold 9.74 electrons, and dxy + dx²−y² − (dxz + dyz)/2 − dz² is −0.01, with z along the axis of Vzz. These counts move charge from anions to cations, so they compare only between sites with like neighbours, and to about 0.03 electron. A positive imbalance makes Vzz more positive, but uneven p orbitals, which aren't counted, often outweigh it.", "The isomer shift is against a source in Pt, from the density at the nucleus by a straight line that is fitted to the measured shifts of 12 sites. It misses those by nearly a fifth of their range, so the shift isn't given as a value."]}, "run_times": {"this_property": ["r²SCAN single point with electric field gradients (16 atoms, 480 k-points): 5.7 min on 4 vCPUs (Intel Xeon).", "r²SCAN single point with electric field gradients on a coarser k-mesh as a check (16 atoms, 216 k-points): 79 s on 4 vCPUs (Intel Xeon).", "r²SCAN single point (16 atoms, 216 k-points): 21 s on 16 vCPUs (AMD EPYC).", "Together these used 34 vCPU-minutes."]}}